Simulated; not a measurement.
{"formula": "Li4Ca3Cr2N6", "space_group": "C2/m", "property": "Bader charges", "method": {"name": "r²SCAN, with Bader's analysis of the density", "program": "our DFT code", "known_error": "In our tests on over 100 crystals, our DFT code's and VASP's mean charges of an element differed by 0.01 e in the median, and by about 0.3 e at most, in perchlorates, where our DFT code's match a calculation with all the electrons."}, "notes": ["Sites are numbered by element in the order of the structure's list, and are given only where an element's atoms differ by 0.05 e or more.", "A Bader charge is not an oxidation state: in a salt it's usually smaller, and in an alloy it also counts how the atoms share the space.", "Our own script averages the atoms' charges, and gives any maximum of the density on a bond between two like atoms of a non-metal or metalloid to those atoms.", "Electrons between the atoms, as in an electride, count as an atom's unless the density has a maximum there.", "The remaining notes are on the crystal's structure and ground state.", "r²SCAN can give a metal moments that are too large, or that the real one lacks, and can choose the wrong order.", "r²SCAN puts the magnetic metals Cr, Fe and Co too low in energy beside many of their compounds, so this crystal's energy above the hull may be too high."], "caution": "The crystal's structure or ground state is in some doubt; see the notes after the results.", "structure": {"cell": {"a": 5.851, "b": 9.787, "c": 6.029, "beta": 90.48}, "sites": [["Li", "8j", 0.1388, 0.3282, 0.8724], ["Ca", "2a", 0, 0, 0], ["Ca", "4h", 0, 0.1768, 0.5], ["Cr", "4i", 0.3878, 0, 0.6631], ["N", "4i", 0.2857, 0, 0.355], ["N", "8j", 0.217, 0.3488, 0.2069]], "relaxed_in": "r²SCAN", "starting_structure": "a calculated one from the Open Quantum Materials Database"}, "values": {"mean_charges_e": {"Li": 0.86, "Ca": 1.45, "Cr": 1.47, "N": -1.79}, "charges_of_unlike_sites_e": {"N1": -1.73, "N2": -1.81}, "mean_basin_volumes_Å3": {"Li": 3.0, "Ca": 12.6, "Cr": 8.7, "N": 17.6}}, "ground_state": {"method": "r²SCAN", "program": "our DFT code", "energy_above_hull_meV_per_atom": 3, "magnetic_order": "antiferromagnetic"}, "notes_on_the_results": {"notes": ["The remaining notes are on the crystal's structure and ground state.", "The ground state's bands, in r²SCAN, touch or overlap only slightly, and that functional can close a real gap."]}, "run_times": {"this_property": ["Our DFT code, r²SCAN single point with Bader charges (15 atoms, 540 k-points, spin-polarised): 59 s on 16 vCPUs (AMD EPYC)."]}}